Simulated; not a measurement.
{"formula": "W2MoSe4S2", "space_group": "P3m1", "property": "orbital make-up of the electronic states", "method": {"name": "r²SCAN+rVV10, with Löwdin's projections of the states", "program": "our DFT code", "known_error": "In our tests on 61 crystals, our DFT code and VASP agreed within 0.05 eV on a centre and 1 point on a share nine times in ten, but another choice of orbitals often changes a share by 10 to 60% of itself, and typically moves a centre by 0.1 eV, or by 0.3 for an early metal's d and 0.7 for a metal's p."}, "notes": ["Our DFT code projects the states on free atoms' orbitals, made orthogonal by Löwdin's method, and our own script averages over energy, so counts and shares are approximate.", "A shell's centre is the mean energy of the middle 80% of its filled states, over all its element's atoms, and its marks are the means around their 10% and 90% points. Its count includes its share of the bonds, so a formally empty shell has one too.", "Energies are from the valence-band top, and states are counted down to −17 eV. A shell may have gaps between its marks, so its centre is a mean and needn't be a level. Weight in a distant band can pull a mark far out, and the centre too.", "The shares of the highest filled and the lowest empty state are means over any states that are degenerate with them. Those within 0.3 eV can differ, since a flatter band nearby can outweigh that state.", "The rest of the states lies in shells that aren't named, such as most elements' outer s, or in no orbital, as between the atoms. Most metals' empty p shells aren't projected on, so their neighbours' counts and shares take in part of that weight.", "These states are calculated without spin–orbit coupling, which would split Se 4p and W 5d.", "The remaining notes are on the crystal's structure and ground state.", "With spin–orbit coupling a gap in r²SCAN+rVV10 is usually too narrow, so it needn't be nearer the real one than the gap without."], "caution": "The crystal's structure or ground state is in some doubt; see the notes after the results.", "values": {"filled_shells": {"W 5d": {"electrons_per_atom": 4.9, "centre_eV": -3.52, "lower_mark_eV": null, "upper_mark_eV": -0.9}, "Mo 4d": {"electrons_per_atom": 5.2, "centre_eV": -2.95, "lower_mark_eV": -7.6, "upper_mark_eV": -0.8}, "Se 4p": {"electrons_per_atom": 4.2, "centre_eV": -3.52, "lower_mark_eV": -5.9, "upper_mark_eV": -1.3}, "S 3p": {"electrons_per_atom": 4.3, "centre_eV": -4.31, "lower_mark_eV": -6.7, "upper_mark_eV": -2.2}}, "shares_within_0.3_eV_of_the_valence_band_top_percent": {"W 5d": 59, "Se 4p": 22, "Mo 4d": 10, "S 3p": 4, "the rest": 5}, "shares_within_0.3_eV_of_the_conduction_band_bottom_percent": {"W 5d": 83, "S 3p": 7, "the rest": 10}, "shares_of_the_highest_filled_state_percent": {"W 5d": 52, "Se 4p": 20, "Mo 4d": 12, "S 3p": 10, "the rest": 7}, "shares_of_the_lowest_empty_state_percent": {"W 5d": 83, "S 3p": 6, "the rest": 11}}, "structure": {"cell": {"a": 3.254, "c": 19.984}, "sites": [["W", "1a", 0, 0, 0], ["W", "1b", "1/3", "2/3", 0.32], ["Mo", "1a", 0, 0, 0.6505], ["Se", "1a", 0, 0, 0.2358], ["Se", "1a", 0, 0, 0.4042], ["Se", "1b", "1/3", "2/3", 0.5667], ["Se", "1b", "1/3", "2/3", 0.7344], ["S", "1b", "1/3", "2/3", 0.0768], ["S", "1b", "1/3", "2/3", 0.9232]], "relaxed_in": "r²SCAN+rVV10", "starting_structure": "a calculated one from the Alexandria database"}, "ground_state": {"method": "r²SCAN+rVV10", "program": "our DFT code", "energy_above_hull_meV_per_atom": 21, "magnetic_order": "none"}, "notes_on_the_results": {"notes": ["Part of W 5d lies far down, among the s bands, which pull its lower mark down to −8.9 eV, so that isn't given as a value.", "The remaining notes are on the crystal's structure and ground state.", "At its size, the gap in r²SCAN+rVV10 is typically 20 to 40% too narrow, by our tests, and can be under half the real one."]}, "run_times": {"this_property": ["Our DFT code, r²SCAN+rVV10 single point with density of states (9 atoms, 300 k-points, 1,200-point k-mesh for the density of states): 27 s on 16 vCPUs (AMD EPYC)."]}}